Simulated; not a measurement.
{"material": "amorphous SiO₂/largely crystalline HfO₂ with an oxide layer of 50% Ge and 50% Lu, at 10.9×10¹⁴ cations/cm²", "family": "thinner and thicker dipole layers between amorphous silica and largely crystalline hafnia", "design": {"dopant": "Ge", "codopant": "Lu", "share": 50, "cations": 12}, "added_cations_1e14_per_cm2": {"Ge": 5.44, "Lu": 5.44}, "method": "Learned potentials made this structure. NEP89 quenched the two films, and PET-MAD relaxed them, and then, with every mass set to 25 u, melted the middle of the stack at 5000 K, held it at 3200 K for 4.5 ps, cooled it to 1400 K in 9 ps and then to 100 K, and relaxed it. r²SCAN at 500 eV (PAW, Γ point, dipole correction) then relaxed it for up to 12 steps, towards 0.12 eV/Å. Atoms tagged 0 stayed where the potentials put them, and those tagged 2 moved as one body. The undoped stacks' and crystalline oxides' values were calculated beforehand in the DFT code, with the same PAW files. A threshold shift is the vacuum step of a blank, which is the same stack with a layer of HfO₂, less this stack's. The blank's layer has as many cations as this one. What HSE06 adds to the blank is taken from a blank with eight. No cell was tested for whether bonds still join the silica to the hafnia.", "check_against_measurements": "At this dose the method failed its check. With La, Al and Y, mean shifts from the blank were 0.37 V off, where predicting no shift gives 0.29, though the three came out in the measured order. From the stack with no layer, which wasn't the check's zero, they were 0.20 V off. The measured values were interpolated or scaled from other doses, and the other elements and quantities are unchecked at this one. No measured shift was compared for Ge. No measured shift was compared for Lu.", "limits": "There is no silicon channel, gate metal or fixed charge, and the layer was put at the interface by hand. The potentials have no explicit long-range electrostatics. PET-MAD's energies favour large dipoles more than r²SCAN's do, so it probably exaggerates differences between layers. The slab's free faces can set its gap. The melt's height is fixed by an assumed volume for each oxide, which the added thickness mostly repeats.", "note": "This is one small glass. Its step scatters from glass to glass by 0.6 to 1.2 V, depending on the layer, so only the mean of many is a prediction. A state's shares are as the DFT code divides it among the atoms, and another division would give other shares.", "zero_of_the_shifts": "The blank only adds HfO₂ to HfO₂, which should shift nothing, yet its vacuum step lies 0.41 ± 0.05 V from that of the stack with no layer, for an unknown cause. So the zero of these shifts is unsure by about that much, and those from the blank were mostly more negative than the measured ones. This layer's mean shift is negative from the blank and positive from the stack with no layer, so the calculation doesn't show which way it moves a threshold.", "threshold_shift_of_all_cells_V": {"mean": -0.181, "standard_error": 0.082, "cells": 127, "mean_from_the_stack_with_no_layer": 0.219}, "r2SCAN": {"vacuum_step_hafnia_less_silica_eV": -1.09, "slab_gap_eV": 3.983, "highest_filled_state_shares": {"O": 0.89, "Si": 0.0, "Hf": 0.04, "Lu": 0.06, "Ge": 0.01}, "lowest_empty_state_shares": {"O": 0.6, "Si": 0.06, "Hf": 0.06, "Lu": 0.06, "Ge": 0.21}, "threshold_shift_V": -0.348, "largest_force_left_eV_per_angstrom": 0.053, "dopants": {"Ge": {"effective_coordination_number": 4.29, "oxygen_bond_angstrom": 1.783, "share_of_its_oxygens_on_Si": 0.12, "share_of_its_oxygens_on_Hf": 0.67}, "Lu": {"effective_coordination_number": 5.04, "oxygen_bond_angstrom": 2.2, "share_of_its_oxygens_on_Si": 0.46, "share_of_its_oxygens_on_Hf": 0.5}}, "Si_O_Si_bridges": 40, "oxygens_on_one_Si": 15, "O_O_bonds": 0}, "structure_from_the_learned_potentials": {"cell_angstrom": [10.5, 10.5, 31.0], "elements": "O Si Si O O Si Si O O Si O O O O O O Si Si O O O O O Si O O O O O Si O O Si Si Si O O O O O Si O Si O O Si O Si O O O O O O Si Si Si O Si O Si O O O O O Si Si Si O O O O O Hf O O O O O Hf O Hf O Hf O O O O Hf O O O O O Hf O Hf Hf O Hf O O Hf Hf O O O O Hf O O Hf O O Hf Hf O Hf Hf O Hf Hf O O O Hf O O O O Hf O Hf O O Hf Hf O O O O O O O O O Lu O O Lu O O O O Ge O O Ge O O O Lu Lu Ge Lu Ge O O Lu Ge Ge O O O O O", "tags": "100010010110110111110011000011111010011100101100100110011100101100100111222212212121221211222221122221211212112212211212111111212112211222111111111111111111111111111111111111111", "positions_angstrom": [[1.482, 6.068, 10.623], [0.858, 0.258, 6.876], [0.683, 7.931, 6.528], [0.767, 7.976, 8.158], [0.972, 0.766, 14.586], [5.648, 7.048, 6.783], [1.409, 3.101, 6.941], [7.05, 6.927, 14.09], [6.904, 7.275, 5.73], [4.238, 2.049, 13.965], [2.602, 6.052, 15.634], [8.52, 2.298, 8.404], [5.327, 2.085, 12.771], [6.415, 10.253, 12.281], [2.857, 6.079, 8.248], [9.773, 10.433, 12.8], [6.35, 7.735, 15.292], [6.742, 1.346, 12.395], [0.374, 8.109, 12.201], [2.24, 8.442, 9.92], [10.346, 3.455, 6.683], [1.143, 9.414, 5.994], [2.981, 2.957, 13.478], [9.785, 9.253, 11.759], [4.306, 6.373, 6.127], [8.108, 4.556, 7.182], [7.948, 8.412, 7.815], [8.141, 2.042, 5.93], [8.336, 8.575, 11.539], [7.894, 2.793, 9.856], [9.808, 5.741, 11.938], [0.945, 8.739, 17.712], [6.306, 6.358, 12.748], [8.178, 8.204, 6.194], [6.768, 8.974, 11.37], [1.36, 10.481, 8.399], [1.685, 6.778, 6.0], [2.113, 3.517, 16.961], [6.432, 9.353, 9.825], [3.481, 7.85, 17.489], [8.206, 0.493, 6.484], [6.148, 6.028, 7.931], [1.212, 5.716, 14.847], [6.993, 0.261, 7.579], [7.308, 5.395, 11.919], [3.311, 7.498, 15.944], [1.627, 2.932, 8.528], [8.802, 3.104, 7.007], [10.265, 9.653, 10.246], [5.395, 8.51, 7.512], [6.852, 3.969, 9.433], [8.986, 3.646, 10.73], [3.961, 6.484, 10.601], [9.749, 0.4, 6.998], [2.838, 5.842, 6.654], [2.002, 3.006, 10.078], [8.604, 5.212, 11.011], [5.051, 5.473, 13.138], [6.639, 9.308, 8.247], [1.596, 1.596, 6.308], [0.671, 6.56, 11.958], [2.412, 4.269, 6.368], [5.958, 7.692, 11.875], [7.226, 1.73, 10.854], [9.667, 7.594, 6.005], [8.064, 9.692, 5.489], [2.707, 6.858, 9.724], [0.899, 9.18, 9.249], [7.376, 5.182, 8.499], [8.409, 5.94, 9.54], [1.042, 2.6, 11.25], [3.407, 3.557, 10.433], [4.647, 6.573, 23.7], [4.317, 8.322, 25.51], [3.169, 10.073, 25.084], [7.126, 4.823, 25.464], [9.007, 3.573, 20.803], [9.57, 8.326, 25.508], [7.169, 10.076, 23.505], [0.712, 4.822, 21.734], [0.505, 1.323, 23.978], [6.252, 4.844, 21.699], [5.762, 4.822, 23.986], [7.226, 3.722, 16.983], [3.172, 3.072, 25.082], [1.874, 4.828, 25.46], [3.314, 4.857, 21.736], [7.175, 6.567, 23.503], [3.398, 3.524, 19.564], [7.097, 9.99, 21.321], [4.645, 3.073, 23.691], [4.643, 10.075, 23.7], [9.896, 6.576, 23.695], [1.872, 1.323, 25.45], [9.569, 4.828, 25.511], [2.014, 9.997, 21.327], [8.108, 9.499, 19.417], [8.425, 6.573, 25.088], [5.76, 1.325, 23.989], [9.567, 1.319, 25.506], [8.423, 3.074, 25.093], [5.4, 10.174, 20.152], [1.919, 3.077, 23.498], [2.214, 3.201, 21.242], [0.379, 3.094, 17.531], [7.175, 3.073, 23.506], [0.879, 1.454, 21.784], [9.895, 3.077, 23.702], [0.749, 3.264, 19.714], [7.602, 9.117, 17.497], [9.889, 10.073, 23.69], [7.128, 8.322, 25.456], [10.046, 1.499, 20.165], [1.919, 10.07, 23.497], [1.924, 6.572, 23.498], [7.272, 2.859, 21.46], [7.167, 6.759, 21.425], [4.314, 1.327, 25.51], [4.377, 8.295, 19.294], [3.171, 6.572, 25.086], [2.837, 9.855, 19.311], [4.732, 4.932, 20.102], [2.145, 6.602, 21.34], [5.658, 9.221, 17.853], [0.267, 10.023, 20.145], [0.617, 6.501, 19.91], [0.51, 4.827, 23.983], [3.261, 8.423, 21.272], [1.876, 8.325, 25.455], [9.276, 9.241, 16.065], [0.771, 8.264, 21.816], [8.423, 10.072, 25.086], [7.126, 1.327, 25.465], [9.813, 8.18, 20.106], [5.989, 8.335, 21.924], [4.316, 4.819, 25.505], [0.509, 8.326, 23.98], [5.758, 8.324, 23.986], [8.519, 8.329, 21.602], [6.043, 1.253, 21.96], [5.331, 4.936, 18.2], [8.448, 1.096, 21.298], [9.573, 2.199, 16.069], [6.055, 6.894, 19.725], [4.767, 2.332, 15.478], [2.855, 0.142, 16.617], [5.848, 2.815, 20.04], [0.928, 2.592, 13.424], [0.078, 6.695, 15.55], [4.618, 1.446, 18.184], [4.141, 3.389, 17.368], [2.313, 8.55, 15.063], [0.844, 1.17, 18.26], [8.927, 2.034, 18.606], [3.802, 0.406, 14.159], [4.771, 1.341, 19.965], [6.654, 9.331, 15.355], [1.616, 6.05, 13.214], [8.09, 2.276, 17.1], [8.639, 6.092, 20.19], [3.471, 6.483, 19.774], [9.747, 4.683, 18.262], [5.184, 0.295, 16.406], [3.474, 5.021, 11.996], [1.793, 10.251, 17.992], [7.472, 5.574, 18.05], [10.102, 4.881, 20.1], [7.348, 0.716, 16.767], [0.637, 4.234, 14.717], [9.016, 0.422, 14.715], [10.248, 7.942, 16.714], [2.346, 10.293, 14.946], [3.325, 1.34, 21.037], [4.746, 7.546, 15.216], [7.763, 1.644, 13.584], [9.145, 7.558, 18.053], [7.045, 7.191, 16.682]]}, "structure_after_r2SCAN": {"cell_angstrom": [10.5, 10.5, 31.0], "elements": "O Si Si O O Si Si O O Si O O O O O O Si Si O O O O O Si O O O O O Si O O Si Si Si O O O O O Si O Si O O Si O Si O O O O O O Si Si Si O Si O Si O O O O O Si Si Si O O O O O Hf O O O O O Hf O Hf O Hf O O O O Hf O O O O O Hf O Hf Hf O Hf O O Hf Hf O O O O Hf O O Hf O O Hf Hf O Hf Hf O Hf Hf O O O Hf O O O O Hf O Hf O O Hf Hf O O O O O O O O O Lu O O Lu O O O O Ge O O Ge O O O Lu Lu Ge Lu Ge O O Lu Ge Ge O O O O O", "tags": "100010010110110111110011000011111010011100101100100110011100101100100111222212212121221211222221122221211212112212211212111111212112211222111111111111111111111111111111111111111", "positions_angstrom": [[1.426, 6.035, 10.505], [0.858, 0.258, 6.876], [0.683, 7.931, 6.528], [0.767, 7.976, 8.158], [1.283, 0.82, 14.219], [5.648, 7.048, 6.783], [1.409, 3.101, 6.941], [7.328, 6.984, 13.909], [6.904, 7.275, 5.73], [4.426, 2.218, 13.754], [2.99, 6.256, 15.41], [8.52, 2.298, 8.404], [5.384, 2.268, 12.449], [6.407, 10.284, 12.231], [2.857, 6.079, 8.248], [9.765, 10.328, 12.69], [6.756, 7.948, 15.062], [6.748, 1.381, 12.216], [0.326, 7.986, 12.126], [2.232, 8.445, 9.93], [10.346, 3.455, 6.683], [1.143, 9.414, 5.994], [3.106, 3.108, 13.423], [9.747, 9.134, 11.682], [4.306, 6.373, 6.127], [8.108, 4.556, 7.182], [7.948, 8.412, 7.815], [8.141, 2.042, 5.93], [8.282, 8.5, 11.467], [7.887, 2.777, 9.817], [9.855, 5.582, 11.958], [1.348, 8.962, 17.529], [6.388, 6.393, 12.71], [8.178, 8.204, 6.194], [6.73, 8.975, 11.348], [1.36, 10.481, 8.399], [1.685, 6.778, 6.0], [2.685, 3.669, 16.77], [6.383, 9.345, 9.811], [3.867, 8.056, 17.241], [8.206, 0.493, 6.484], [6.148, 6.028, 7.931], [1.537, 5.888, 14.794], [6.993, 0.261, 7.579], [7.302, 5.416, 11.81], [3.694, 7.717, 15.704], [1.627, 2.932, 8.528], [8.802, 3.104, 7.007], [10.209, 9.593, 10.19], [5.395, 8.51, 7.512], [6.852, 3.969, 9.433], [8.956, 3.577, 10.744], [3.923, 6.491, 10.617], [9.749, 0.4, 6.998], [2.838, 5.842, 6.654], [2.038, 3.096, 10.063], [8.635, 5.156, 10.986], [5.165, 5.509, 13.203], [6.639, 9.308, 8.247], [1.596, 1.596, 6.308], [0.687, 6.454, 11.889], [2.412, 4.269, 6.368], [5.903, 7.718, 11.888], [7.232, 1.611, 10.671], [9.667, 7.594, 6.005], [8.064, 9.692, 5.489], [2.684, 6.854, 9.714], [0.899, 9.18, 9.249], [7.376, 5.182, 8.499], [8.476, 5.888, 9.512], [1.113, 2.817, 11.3], [3.486, 3.574, 10.334], [5.207, 6.827, 23.359], [4.877, 8.576, 25.17], [3.729, 10.327, 24.744], [7.686, 5.077, 25.124], [9.566, 3.772, 20.43], [10.13, 8.58, 25.168], [7.729, 10.33, 23.165], [1.244, 5.072, 21.396], [1.065, 1.577, 23.638], [6.791, 5.092, 21.359], [6.322, 5.076, 23.646], [7.717, 3.984, 16.587], [3.732, 3.326, 24.742], [2.434, 5.082, 25.12], [3.834, 5.104, 21.423], [7.735, 6.821, 23.163], [3.973, 3.741, 19.27], [7.626, 10.255, 20.99], [5.205, 3.327, 23.351], [5.203, 10.329, 23.36], [10.456, 6.83, 23.355], [2.432, 1.577, 25.11], [10.129, 5.082, 25.171], [2.545, 10.282, 20.987], [8.637, 9.818, 19.121], [8.985, 6.827, 24.748], [6.32, 1.579, 23.649], [10.127, 1.573, 25.166], [8.983, 3.328, 24.753], [5.933, 10.43, 19.82], [2.479, 3.331, 23.158], [2.733, 3.448, 20.901], [0.859, 3.4, 17.068], [7.735, 3.327, 23.166], [1.402, 1.73, 21.42], [10.455, 3.331, 23.362], [1.292, 3.546, 19.342], [8.027, 9.362, 17.297], [10.449, 10.327, 23.349], [7.688, 8.576, 25.116], [10.558, 1.806, 19.767], [2.479, 10.324, 23.157], [2.484, 6.826, 23.158], [7.818, 3.103, 21.117], [7.707, 7.015, 21.08], [4.874, 1.581, 25.17], [4.867, 8.542, 18.993], [3.731, 6.826, 24.746], [3.34, 10.138, 18.985], [5.261, 5.167, 19.81], [2.676, 6.851, 21.011], [6.064, 9.451, 17.508], [0.807, 10.305, 19.81], [1.149, 6.757, 19.585], [1.07, 5.081, 23.643], [3.781, 8.684, 20.93], [2.436, 8.579, 25.115], [9.683, 9.494, 15.91], [1.307, 8.525, 21.479], [8.983, 10.326, 24.746], [7.686, 1.581, 25.125], [10.38, 8.455, 19.801], [6.528, 8.594, 21.594], [4.876, 5.073, 25.165], [1.069, 8.58, 23.64], [6.318, 8.578, 23.646], [9.056, 8.578, 21.255], [6.583, 1.511, 21.626], [5.897, 5.197, 17.931], [8.972, 1.36, 20.916], [9.941, 2.327, 15.534], [6.624, 7.22, 19.377], [5.127, 2.52, 15.18], [3.227, 0.301, 16.309], [6.417, 3.026, 19.676], [1.0, 2.778, 13.501], [0.441, 6.97, 15.33], [5.085, 1.66, 17.852], [4.714, 3.636, 17.071], [2.664, 8.688, 14.794], [1.256, 1.428, 17.871], [9.459, 2.362, 18.165], [4.119, 0.569, 13.911], [5.293, 1.589, 19.623], [7.141, 9.535, 15.01], [1.712, 5.943, 13.102], [8.55, 2.513, 16.692], [9.17, 6.27, 19.907], [4.02, 6.716, 19.475], [10.294, 4.978, 17.896], [5.545, 0.491, 16.09], [3.647, 4.955, 11.981], [2.207, 10.498, 17.728], [8.016, 5.81, 17.746], [10.65, 5.121, 19.739], [7.725, 0.952, 16.504], [0.932, 4.413, 15.012], [8.989, 0.461, 14.481], [10.653, 8.195, 16.517], [2.664, 10.424, 14.658], [3.86, 1.586, 20.721], [5.138, 7.854, 14.996], [7.762, 1.748, 13.378], [9.555, 7.768, 17.835], [7.477, 7.447, 16.436]]}, "run_times": ["melt and quench of 2 cells with the learned potential PET-MAD, 64 runs (177 atoms): 4,263 to 6,006 s each on 4 vCPUs (AMD EPYC).", "r²SCAN relaxation, 127 runs (177 atoms): 154 to 1,325 s each on 16 vCPUs (AMD EPYC, Intel Xeon).", "HSE06 single point, 4 runs (177 atoms): 616 to 988 s each on 16 vCPUs (AMD EPYC, Intel Xeon).", "r²SCAN relaxation (177 atoms): 655 s on 16 vCPUs (Intel Xeon)."]}